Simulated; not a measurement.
{"fragment": "Ta(NH2)F5", "formula": "TaH2NF5", "face": "ε-TaN(10-11)", "about": "Part of a network of reactions for the thermal atomic layer deposition of TaN on itself. The slab was cut from the crystal at rev-vdW-DF2's lattice (a = 5.210, c = 2.913 Å), and is 9.2 Å thick, with its lowest 58% of atoms held and N outermost. In rev-vdW-DF2 it had the lowest surface energy of 12 endings with the film's own formula, of 4 low-index faces that aren't polar, each in its smallest cell. In rev-vdW-DF2's tests of this slab with Cl, CO and an adatom, a finer k-mesh than the energies' moved an energy of adsorption by up to 0.02 eV (0.7%), a wider cell (where the site was the same) by 0.006 eV (0.3%), and more held layers by 0.03 eV (1.1%), where the percentages are of those energies' mean size. Vibrations are taken on a rigid slab, so by the reduced mass the stretch of a bond to one of its N, other than H's, can be a quarter or more too low. The film is taken to be this form of the crystal, though it may grow in another, or be amorphous.", "method": "Plane-wave PAW DFT. rev-vdW-DF2 made the structures and vibrations, from starts that learned potentials proposed, and r²SCAN+rVV10, optB88-vdW and RPBE are single points on those structures. optB88-vdW is close kin to rev-vdW-DF2, so their agreement shows little, and RPBE has no dispersion, so it binds large fragments too weakly. A star marks what is adsorbed. Each fragment is alone in its cell on a clean face, where a film that grows is crowded and rough. Energies are electronic, with no zero-point energy unless they say so. The slab is Ta48N48, with its lowest 56 atoms held, in a cell of 1.12 nm² by 25 Å, with a dipole correction. Its k-mesh is 2×2 shifted for structures and 3×3 shifted for energies, which are extrapolated from a Gaussian smearing of 0.2 eV. Each energy had a search for lower electronic states. rev-vdW-DF2's also tested for a magnet, and the other methods have spin only where it found one. Free molecules and solids were relaxed in rev-vdW-DF2 too, in cells and meshes of their own, and each method has one cutoff for them and the slab. Atoms count as bonded within 1.22 times the sum of their covalent radii plus 0.1 Å, and hollows of different stacking aren't told apart. Wavenumbers are with the slab held still, so by the reduced mass the stretch of a bond to one of its atoms is too low, by up to about half where that atom is much the lighter.", "search": "The learned potential PET-MAD relaxed 112 starts, which were made by docking it at random sites. It then tried 96 changes to the lowest. Another learned potential relaxed 144 more starts. DFT relaxed 5 of the proposed structures.", "known_errors": ["Against 9 binding energies of H, O and small molecules on Ru, Rh and Ir, derived from measurements, the mean absolute error was 0.33 eV (29% of the mean size) in rev-vdW-DF2, 0.49 (43%) in r²SCAN+rVV10, 0.33 (29%) in optB88-vdW and 0.29 (25%) in RPBE. In rev-vdW-DF2, all of them were too strong. RPBE's error is mostly that of NH₃ and two alkanes, which it binds too weakly or not at all. In rev-vdW-DF2, 7 differences between them of over 0.2 eV (0.61 on average) were 25% off, and 100% had the right sign. So rev-vdW-DF2 missed our pass mark (0.2 eV and 25%, with differences under 50% off and 85% right in sign). Trends between faces are barely tested. No measured case had a halogen, a precursor or a large ligand, or was on Mo or a compound.", "In all 26 whole reactions that were checked against tabulated enthalpies (of metal halides, carbonyls and RuO₄), all four methods put the way from the gaseous precursor to the film too far uphill, by a mean 1.6 to 1.9 eV a molecule (47% to 57% of the mean size). Their spread doesn't show this error, and how it's shared among the steps is unknown.", "A random 75 early fragments were searched again, about three times as hard and from another seed. In rev-vdW-DF2 that found a state over 0.1 eV lower (3% of a mean formation energy) in 6 of them, by at most 0.8 eV. The larger ones among them had had about 50 to 65 starts on PET-MAD, where later ones have 112."], "first_starts_that_became_something_else_on_PET-MAD": {"Ta(NH2)F4* + F*": 49, "Ta(NH2)F3* + 2 F*": 15, "TaF5* + NH2*": 3, "TaF4* + NH2* + F*": 2}, "formation_energy_eV": {"reaction": "Ta(solid) + 5 HF(g) + NH3(g) → Ta(NH2)F5* + 3 H2(g)", "rev-vdW-DF2": -9.4, "r²SCAN+rVV10": -10.48, "optB88-vdW": -10.0, "RPBE": -7.15, "range": "3.33 eV, 36% of their mean size (1.08 eV without RPBE)", "signs": "agree"}, "in_rev-vdW-DF2": {"bonded": "Ta to 2 N and 4 Ta; F to 1 Ta; F to 2 Ta (×2); N to 1 Ta", "bonds_to_the_slab_Å": {"Ta1–N(s)": [2.09, 2.37], "Ta1–Ta(s)": [3.14, 3.27, 3.38, 3.64], "F2–Ta(s)": [2.3], "F3–Ta(s)": [2.12, 2.43], "F6–Ta(s)": [2.06, 2.21], "N7–Ta(s)": [2.2]}, "own_bonds_Å": {"Ta1–F2": 2.05, "Ta1–F3": 2.24, "Ta1–F4": 1.88, "Ta1–F5": 1.9, "Ta1–N7": 2.17, "N7–H8": 1.03, "N7–H9": 1.02}, "bader_charge_e": -1.09, "bader_charges_e": {"Ta1": 2.84, "F2": -0.71, "F3": -0.76, "F4": -0.62, "F5": -0.64, "F6": -0.75, "N7": -1.23, "H8": 0.38, "H9": 0.39}, "work_function_eV": {"clean": 4.28, "with_it": 4.65}, "d_band_centre_of_the_bonded_atoms_when_clean_eV": 0.92, "largest_move_of_a_slab_atom_Å": 0.22, "wavenumbers_cm-1": "60 92 102 122 136 162 182 214 255 277 287 311 321 341 411 435 451 468 510 585 642 657 797 813 1498 3359 3459", "poses_and_their_eV_above_it_on_the_structures_mesh": [["Ta to 2 N and 4 Ta; F to 1 Ta; F to 2 Ta (×2); N to 1 Ta", 0.0], ["Ta to 1 N and 2 Ta; F to 2 Ta; F to 1 Ta; N to 1 Ta", 0.27], ["Ta to 4 Ta; F to 1 Ta (×2); F to 2 Ta; N to 1 Ta", 0.34], ["Ta to 1 N and 2 Ta; F to 1 Ta; F to 2 Ta; N to 1 Ta", 0.47]], "structure_Å": "Ta1 0.00 0.00 1.44; F2 0.11 2.04 1.36; F3 1.46 -1.54 0.70; F4 -1.35 0.49 2.65; F5 0.37 -1.24 2.83; F6 -2.29 1.32 0.54; N7 2.09 0.54 1.66; H8 2.60 -0.11 2.27; H9 2.26 1.49 1.98; Ta(s) -1.57 0.26 -1.27; Ta(s) 0.39 -2.42 -0.89; Ta(s) 0.42 2.86 -0.77; N(s) 0.48 0.77 -0.75; Ta(s) 2.66 0.24 -0.44; N(s) -1.09 -1.28 0.20; Ta(s) -2.82 2.98 -0.55"}, "doubts": ["Some of these results are doubtful; see the notes after them."], "notes_on_the_results": {"doubts": ["It is 0.27 eV higher in rev-vdW-DF2 in the lowest pose found with no bond past the usual limit.", "In DFT 1 of its 5 starts didn't stay whole, and the lowest of those became Ta(NH2)F4* + F*, so this minimum may be a high and short-lived one, whose energy is no guide to how strongly the face binds it."]}, "run_times": ["a search for a fragment's poses with the learned potential PET-MAD (105 atoms): 1,053 s on 16 vCPUs (AMD EPYC).", "relaxations with a learned potential, and not DFT (105 atoms): 29 s on one shared H100.", "rev-vdW-DF2 relaxation of a slab, 6 runs (96 to 105 atoms): 72 to 519 s each on 16 vCPUs (AMD EPYC, Intel Xeon).", "rev-vdW-DF2 single point on a slab, with a search for lower electronic states, 3 runs (96 to 105 atoms): 51 to 1,028 s each on 16 vCPUs (AMD EPYC, Intel Xeon).", "r²SCAN+rVV10 single point on a slab, with a search for lower electronic states, 2 runs (96 to 105 atoms): 514 to 753 s each on 16 vCPUs (Intel Xeon).", "optB88-vdW single point on a slab, with a search for lower electronic states, 2 runs (96 to 105 atoms): 78 to 127 s each on 16 vCPUs (AMD EPYC, Intel Xeon).", "RPBE single point on a slab, with a search for lower electronic states, 2 runs (96 to 105 atoms): 68 to 153 s each on 16 vCPUs (AMD EPYC, Intel Xeon).", "rev-vdW-DF2 force constants of an adsorbate by finite differences in the DFT code, 2 runs (105 atoms): 610 to 701 s each on 16 vCPUs (AMD EPYC)."]}